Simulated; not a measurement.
{"formula": "FeGeF4", "space_group": "Pmn2_1", "property": "magnetic ordering temperature, exchange couplings and magnons", "method": {"name": "r²SCAN+U (U = 2.5 eV on Fe) fit to collinear orders' energies, with a classical Monte Carlo", "program": "The DFT code and UppASD 6.0.2", "known_error": "On oxides and fluorides with a U it was mostly too low, and came within a quarter of the measured ordering temperature for 7 of 9 in our first test but only 1 of 11 in a second, where it gave 0.1 to 2 times the measured one, and it was far too high for a ferromagnetic iodide."}, "notes": ["These values belong to the calculated collinear order, which may well not be the real one, and another order would have others.", "The couplings are from the energies of collinear orders, with the relaxed crystal held. 18 runs were made, in cells of up to 24 atoms. The k-meshes have 27 to 54 points.", "The magnons are from linear spin-wave theory without anisotropy.", "The Curie–Weiss temperature is much rougher than an ordering temperature, and can have the wrong sign where couplings compete.", "A coupling's neighbours are the number of such pairs that an atom of its first site has, on average.", "With the same couplings, quantum spins S would have mean-field and Curie–Weiss temperatures (S + 1)/S times as large as these classical ones.", "With a U the couplings and magnons may still be too strong. Classical spins order too low, which can hide that in the temperature.", "The remaining notes are on the crystal's structure and ground state.", "In our tests on five chlorides and bromides, the gap in r²SCAN with a U was up to 1.5 eV too narrow. We have tested no fluoride, whose gap may be several eV too narrow.", "r²SCAN+U can choose the wrong magnetic order, or give one to a crystal that really has none."], "caution": "The crystal's structure or ground state is in some doubt; see the notes after the results.", "values": {"neel_temperature_K": 6.9, "mean_field_temperature_K": 11, "curie_weiss_temperature_K": -13, "model_keeps_the_order": true, "magnon_bandwidth_meV": 1.6, "fastest_magnon_speed_km_per_s": 0.64, "slowest_magnon_speed_km_per_s": 0.31, "mean_spins_with_what_they_induce_μB": {"Fe": 4.0}, "chief_couplings": [{"pair": "Fe–Fe", "distance_Å": 4.01, "neighbours": 4, "spins": "opposed", "J_meV": -0.76}, {"pair": "Fe–Fe", "distance_Å": 5.38, "neighbours": 2, "spins": "parallel", "J_meV": -0.04}, {"pair": "Fe–Fe", "distance_Å": 5.48, "neighbours": 2, "spins": "parallel", "J_meV": 0.03}, {"pair": "Fe–Fe", "distance_Å": 5.88, "neighbours": 2, "spins": "parallel", "J_meV": -0.08}, {"pair": "Fe–Fe", "distance_Å": 6.43, "neighbours": 4, "spins": "opposed", "J_meV": -0.04}, {"pair": "Fe–Fe", "distance_Å": 7.68, "neighbours": 2, "spins": "parallel", "J_meV": -0.03}, {"pair": "Fe–Fe", "distance_Å": 7.97, "neighbours": 4, "spins": "parallel", "J_meV": 0.0}]}, "structure": {"cell": {"a": 5.884, "b": 5.479, "c": 5.377}, "sites": [["Fe", "2a", 0, 0.0397, 0], ["Ge", "2a", 0, 0.5914, 0.425], ["F", "2a", 0, 0.3805, 0.0839], ["F", "2a", 0, 0.8063, 0.7304], ["F", "4b", 0.2058, 0.8223, 0.2617]], "relaxed_in": "r²SCAN+U (U = 2.5 eV on Fe)", "starting_structure": "a calculated one from the Alexandria database"}, "ground_state": {"method": "r²SCAN+U", "program": "dft", "energy_above_hull_meV_per_atom": 142, "magnetic_order": "antiferromagnetic"}, "notes_on_the_results": {"notes": ["They are fitted to E = −Σ J e·e over pairs of unit vectors, so a positive J favours parallel spins. There are 7 couplings, out to 8.0 Å, which take in those of longer bonds. The fit has no separate term for 2 bonds within that reach, the shortest at 7.13 Å, so their couplings are either missing or taken in by others. The fit misses the energies by 0.00 meV per spin, where those energies span 3.2 meV per spin.", "All of one atom's couplings add up to: Fe +2.96 meV. In such a sum each counts as positive where it favours this order. In the model, parallel spins lie 3.2 meV per spin above this order, with the structure held.", "In the model this order is stable against every small turn, so no spiral, canting or other order lies lower.", "The remaining notes are on the crystal's structure and ground state.", "Another structure of this formula, one from Alexandria in space group C2/c, lies 18 meV per atom below the crystal."]}, "run_times": {"this_property": ["r²SCAN+U single point, 12 runs (spin-polarised): from 17 s (12 atoms, 54 k-points) to 52 s (24 atoms, 36 k-points) on 4 vCPUs (AMD EPYC), summing to 6.5 min.", "r²SCAN+U single point, 6 runs (24 atoms, spin-polarised): from 9 s to 17 s (both of those: 36 k-points) on 16 vCPUs (AMD EPYC), summing to 73 s.", "UppASD, classical Heisenberg Monte Carlo temperature scan with the model's ground state and spin waves (2 spins and 20 couplings per cell, supercells of some thousands of spins): 25 s on 16 vCPUs (AMD EPYC).", "Together these used 52 vCPU-minutes."]}}